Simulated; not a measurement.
{"film": "amorphous LaAlO₃", "guest": "Ag", "charge": "+1", "method": "Plane-wave PAW DFT in our DFT code, at Γ, in fixed periodic cells with one added atom of the guest. Many starts were proposed by a learned potential, and r²SCAN found every structure here, with a cutoff of 330 eV, coarse grids and a held total spin. Energies are single points at those structures, with a free spin and the program's search for lower electronic states, in r²SCAN, r²SCAN+rVV10 and PBEsol at 570 eV, and in HSE06 and DD-PBE0 at 510 eV. (The cutoffs are smooth, and the program's warnings quote their upper ends, 10% higher.) Another method may prefer another site, spin or path than r²SCAN's. DD-PBE0 is PBE0 with 1/ε∞ of exact exchange, here 0.29. A full shell with a wide gap was tested for a magnetic state only in r²SCAN. There is no spin–orbit coupling, and no thermal or zero-point term. A cell's highest filled and lowest empty Kohn–Sham levels are given where they lie at the guest, shifted for its images, which can put them outside the gap.", "cells": "The film is modelled by 6 periodic cells, with no surface, which were chosen from 8 for a low energy and a wide gap. First the learned potential PET-MAD-S 1.6 quenched them from the melt at a median rate of about 60 K/ps, with springs to keep hot anions from pairing. r²SCAN, in an earlier build of our DFT code, then aged each by keeping whichever of over 100 local disturbances lowered it, and r²SCAN+rVV10 relaxed it to zero stress. This record uses 2 of them.", "check_against_measurements": "This film and charge haven't been checked. In the method's main check, which it missed, singly charged ions' barriers in SiO₂ and As₂Se₃ were about a quarter too low. Six looser comparisons were from 56% too low to 31% too high, and four disputed or doubtful measurements were missed by factors of 2 to 9.", "known_errors": "Cells' barriers scatter by a median 21% of their mean. A missed chain leaves a barrier too high, and a missed site too low. Searched twice as hard from another seed, 11 barriers under 2.8 eV moved by a mean of 7% (37% at worst). Higher ones are usually too high: 11 moved by a mean of 12% (39% at worst), mostly downwards. The RPA, at r²SCAN's structures, differed from 113 full shells' barriers by a mean of 4%, and VASP's r²SCAN from 14 barriers by 1%. In cells four times as large, 9 barriers at charge +1 moved by a mean of 1.4%, and 3 other saddles weren't found again. Real films have rarer and deeper traps, and other defects, than a few small cells do.", "film_alone": {"atoms_in_a_cell": {"Al": 21, "La": 21, "O": 63}, "density_g_per_cm3": 4.99, "r²SCAN_permittivity_at_Γ_as_a_median_of_three_cells": {"static": 16.14, "optical": 3.48}, "gap_at_Γ_eV": {"r²SCAN": 4.15, "r²SCAN+rVV10": 4.06, "PBEsol": 3.61, "HSE06": 5.2, "DD-PBE0": 6.3}}, "definitions": "A cell's barrier is the highest top on the lowest chain of hops found that takes the guest from its lowest site to a site at least 10 Å away, and counts from the lowest site. The search, in r²SCAN, pulled the guest from the low sites in many directions, ran elastic bands between some of them, converged the saddles that mattered, and relaxed to both sides of each. The other methods were run only at the first site and r²SCAN's one or two highest tops, so they can miss their own highest. It's that atom's own barrier, with no field and no other defect. The charge is the whole cell's, and the barrier has no correction for its images. The film's strain energy is that of its atoms as they stand, with the guest taken away, over the untouched film. Its lasting change compares the last site with the first, each emptied and relaxed. Two of the film's atoms count as bonded up to 0.33 Å over their covalent radii's sum, unless both are Si, Ge, B or P and they share two or more N, O or C neighbours. A bond is listed as broken or made only if their distance also changes by over 0.5 Å, and a metal's contacts with metals, Si or Ge aren't listed.", "this_charge's_mean_energy_over_the_stablest_at_mid-gap_eV": {"r²SCAN": 0.0, "HSE06": 0.0}, "mean_barrier_eV": {"r²SCAN": 1.98, "r²SCAN+rVV10": 1.97, "PBEsol": 1.79, "HSE06": 2.01, "DD-PBE0": 2.01}, "methods_spread_percent_of_r²SCAN's": 11, "methods_agree_on_the_cells'_order": true, "rates": {"about": "log₁₀ of the rate a second of such a move, from each method's mean barrier, with an assumed prefactor of 10¹³ a second, no field, and the film and the charge unchanged. An error of 0.2 eV is 1.5 powers of ten at 400 °C.", "100 °C": {"r²SCAN": -13.7, "r²SCAN+rVV10": -13.6, "PBEsol": -11.2, "HSE06": -14.1, "DD-PBE0": -14.1, "r²SCAN's_slowest_and_fastest_cells": [-16.7, -10.7]}, "400 °C": {"r²SCAN": -1.8, "r²SCAN+rVV10": -1.7, "PBEsol": -0.4, "HSE06": -2.0, "DD-PBE0": -2.0, "r²SCAN's_slowest_and_fastest_cells": [-3.5, -0.2]}}, "by_cell": {"cell 1": {"search": "173 pulls and 8 bands met 50 sites and 17 converged saddles, in 7,555 force calls, of which the last 3,662 gained little or nothing.", "barrier_eV": {"r²SCAN": 2.2, "r²SCAN+rVV10": 2.2, "PBEsol": 2.07, "HSE06": 2.21, "DD-PBE0": 2.21, "r²SCAN in VASP 6.6.1": 2.2, "RPA on r²SCAN's orbitals, at Γ only, with a screening cutoff of 400 eV": 2.23}, "r²SCAN": {"lowest_site": {"film's_bonds_changed": {"broken": {"La–O": 1}, "made": {"La–O": 1}}, "neighbours_Å": "O 2.33, O 2.33, O 2.38, O 2.46, La 3.07", "guest's_Bader_charge_e": 0.57, "cell's_moment_μB": 0, "film's_strain_energy_eV": 0.63, "atoms_within_3.6_Å_of_the_guest_xyz": "O 1.37 0.86 -1.67; O 0.26 -2.32 0.10; O -1.53 1.80 0.32; O 0.77 1.08 2.08; O -2.44 -1.29 -0.33; Al -0.01 1.53 -2.56; O -1.35 0.40 -2.67; La 2.59 -1.54 0.58; Al -2.09 -1.01 -2.02; La -2.63 0.19 1.64; Al 0.51 -0.20 3.27; Al 0.11 -3.14 -1.42; O 3.34 0.78 0.83; O -1.08 -0.98 3.22; Al 2.43 1.77 1.94"}, "highest_top": {"distance_from_the_lowest_site_Å": 11.0, "film's_bonds_changed_since_then": {"broken": {"Al–O": 1, "La–O": 5}, "made": {"La–O": 5}}, "neighbours_Å": "O 2.19, O 2.20, O 2.50, La 2.93, La 2.97", "guest's_Bader_charge_e": 0.5, "cell's_moment_μB": 0, "film's_strain_energy_eV": 1.97, "atoms_within_3.6_Å_of_the_guest_xyz": "O 0.24 0.94 1.96; O 0.01 -2.13 -0.55; O 0.92 0.93 -2.14; Al -1.03 -0.12 2.43; Al -1.53 -2.32 0.31; O 0.45 2.81 -0.17; O -1.69 1.56 -1.75; Al -0.09 2.32 -1.75; La 2.69 1.01 -0.56; O -1.20 -1.80 2.00; La -0.46 -0.91 -2.79; O -2.47 0.64 1.75; O -2.52 -1.55 -0.93; La -1.34 2.86 1.34; O 3.12 -1.40 -0.74"}, "hops": [{"top_eV": 2.09, "neighbours_at_the_top_Å": "O 2.13, O 2.16, O 2.39, O 2.62, La 2.78, La 2.79", "next_site_eV": 0.38, "neighbours_there_Å": "O 2.35, O 2.39, O 2.60, O 2.61, O 2.62, La 3.11", "guest_moves_Å": 8.6, "film's_largest_move_Å": 0.4, "lesser_sites_passed": 2}, {"top_eV": 2.2, "neighbours_at_the_top_Å": "O 2.19, O 2.20, O 2.50, La 2.93, La 2.97", "next_site_eV": 1.36, "neighbours_there_Å": "O 2.19, O 2.24, O 2.44, O 2.53, La 2.95, La 2.95", "guest_moves_Å": 4.3, "film's_largest_move_Å": 0.7}], "film's_bonds_changed_at_the_end": {"broken": {"Al–O": 1, "La–O": 3}, "made": {"Al–O": 1, "La–O": 4}}, "lasting_change_in_the_film_eV": 0.0}}, "cell 2": {"search": "375 pulls and 17 bands met 77 sites and 28 converged saddles, in 13,150 force calls, of which the last 3,651 gained little or nothing.", "barrier_eV": {"r²SCAN": 1.76, "r²SCAN+rVV10": 1.75, "PBEsol": 1.5, "HSE06": 1.8, "DD-PBE0": 1.82}, "r²SCAN": {"lowest_site": {"film's_bonds_changed": {"broken": {"La–O": 7}, "made": {"La–O": 8}}, "neighbours_Å": "O 2.15, O 2.27, O 2.46, Al 2.98", "guest's_Bader_charge_e": 0.53, "cell's_moment_μB": 0, "highest_filled_level": {"over_the_film's_valence_edge_eV": -0.09, "share_on_the_guest": 0.37}, "film's_strain_energy_eV": 0.82, "atoms_within_3.6_Å_of_the_guest_xyz": "O -1.42 -0.16 -1.61; O 2.00 1.05 -0.18; O 1.49 -1.24 1.51; Al 2.73 -0.40 0.53; Al -1.93 1.37 1.80; O -0.45 2.27 1.90; O -2.75 1.58 0.29; O -2.19 -0.30 2.32; Al -0.61 -0.51 -3.12; La -3.01 -1.18 -0.12; O -0.33 2.80 -1.66; O -1.53 -3.03 -0.17; La 2.09 1.69 -2.38; O 0.25 -2.03 -2.96"}, "highest_top": {"distance_from_the_lowest_site_Å": 3.9, "film's_bonds_changed_since_then": {"broken": {"La–O": 9}, "made": {"La–O": 7}}, "neighbours_Å": "O 2.09, O 2.25, O 2.28, O 2.53, Al 2.72, La 2.87", "guest's_Bader_charge_e": 0.48, "cell's_moment_μB": 0, "highest_filled_level": {"over_the_film's_valence_edge_eV": 0.48, "share_on_the_guest": 0.33}, "film's_strain_energy_eV": 1.6, "atoms_within_3.6_Å_of_the_guest_xyz": "O 0.53 0.54 1.95; O 0.43 -1.70 -1.40; O 1.90 0.67 -1.06; O -2.39 -0.41 0.73; Al -2.56 0.46 -0.81; Al 1.50 -0.56 -2.24; La -1.08 -2.59 0.59; La -1.13 2.15 1.75; Al 1.37 2.36 -1.36; O 0.64 2.98 0.09; O -2.27 2.10 -0.28; O -1.94 0.42 -2.48; La 2.70 0.22 1.98; O 0.41 -0.12 -3.57"}, "hops": [{"top_eV": 1.41, "top_is": "the highest point of a pull or a band, as no saddle converged", "neighbours_at_the_top_Å": "O 2.10, O 2.29, O 2.52", "next_site_eV": 0.26, "neighbours_there_Å": "O 2.11, O 2.30, O 2.40, O 2.52, Al 2.70", "guest_moves_Å": 0.4, "film's_largest_move_Å": 1.8}, {"top_eV": 1.76, "neighbours_at_the_top_Å": "O 2.09, O 2.25, O 2.28, O 2.53, Al 2.72, La 2.87", "next_site_eV": 0.54, "neighbours_there_Å": "O 2.07, O 2.10, O 2.37, O 2.63", "guest_moves_Å": 5.1, "film's_largest_move_Å": 0.9, "lesser_sites_passed": 5}, {"top_eV": 1.64, "neighbours_at_the_top_Å": "O 2.04, O 2.18, O 2.55, La 2.95, Al 3.18", "next_site_eV": 1.41, "neighbours_there_Å": "O 1.98, O 2.01", "guest_moves_Å": 4.0, "film's_largest_move_Å": 1.3, "lesser_sites_passed": 2}, {"top_eV": 1.69, "neighbours_at_the_top_Å": "O 2.08, O 2.22, O 2.23, La 2.79, La 2.82", "next_site_eV": 1.41, "neighbours_there_Å": "O 2.21, O 2.33, O 2.37, O 2.44, Al 2.64, La 2.84", "guest_moves_Å": 2.4, "film's_largest_move_Å": 0.8}], "film's_bonds_changed_at_the_end": {"broken": {"La–O": 8}, "made": {"La–O": 9}}, "lasting_change_in_the_film_eV": -0.3}}}, "run_times": ["further relaxations at one charge, in r²SCAN at the searches' cutoff, in our DFT code, 2 runs (106 atoms): 69 to 85 s each on one H100.", "a stretch of the search for hops, in r²SCAN at the searches' cutoff, in our DFT code, 2 runs (106 atoms): 833 to 1,518 s each on one H100.", "single points in r²SCAN, with the search for lower states, in our DFT code, 6 runs (105 to 106 atoms): 88 to 517 s each on 8 vCPUs (AMD EPYC 9755).", "single points in r²SCAN, then r²SCAN+rVV10, then PBEsol, with the search for lower states, in our DFT code, 6 runs (106 atoms): 132 to 187 s each on 8 vCPUs (AMD EPYC 9755).", "single points in HSE06, then DD-PBE0, with the search for lower states, in our DFT code, 6 runs (106 atoms): 16 to 31 s each on one H100.", "relaxations of the film with the guest taken out, in r²SCAN at the searches' cutoff, in our DFT code, 2 runs (105 atoms): 401 to 422 s each on 4 vCPUs (AMD EPYC 9755).", "single point with r²SCAN, then the RPA, in our DFT code, 3 runs (106 atoms): 47 to 53 s each on one H100."]}